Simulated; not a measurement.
{"formula": "C16H24B2P2", "space_group": "P-1", "property": "relaxed structure and formation energy", "method": {"name": "r²SCAN+rVV10", "program": "dft", "known_error": "On molecular and organic crystals with hydrogen in our tests, none with a Hubbard U, it put 14 formation energies 0.1 eV per atom below their measured enthalpies, and made volumes 5% too small, on average. Its competing phases and elements may have used any of our builds. Put on one zero, their energies agreed within 0.13 meV per atom in nine of ten, but about one magnetic run in fifty ended in another state."}, "notes": ["The hull is built from a list of measured and predicted phases of these elements, in the same method. Most of those were relaxed by a learned potential and then loosely by DFT, which in a few left the potential's cell as it was.", "The formation energy leaves out zero-point energy, which matters with so much hydrogen.", "The cohesive energy is relative to free atoms, and not to free molecules.", "An organic compound can lie far above the hull and still keep, since its bonds change only over high barriers.", "The groups are judged by their atoms' distances, and leave out bonds to metals.", "A label such as C1 counts that element's sites, in the structure's order.", "Our list of phases has no other structure of this formula, so none was compared.", "In a crystal of molecules, the gap in r²SCAN+rVV10 was typically 35 to 45% narrower than by G₀W₀ in our tests."], "structure": {"cell": {"a": 6.721, "b": 7.544, "c": 8.929, "alpha": 99.14, "beta": 109.85, "gamma": 99.81}, "sites": [["C", "2i", 0.0477, 0.25, 0.3777], ["C", "2i", 0.0646, 0.1242, 0.2533], ["C", "2i", 0.0866, 0.0451, 0.8165], ["C", "2i", 0.1206, 0.7939, 0.5671], ["C", "2i", 0.2558, 0.09, 0.761], ["C", "2i", 0.272, 0.9634, 0.636], ["C", "2i", 0.2863, 0.4836, 0.8366], ["C", "2i", 0.4253, 0.677, 0.9351], ["H", "2i", 0.0695, 0.143, 0.9116], ["H", "2i", 0.1353, 0.6987, 0.469], ["H", "2i", 0.1679, 0.3812, 0.4306], ["H", "2i", 0.1981, 0.1578, 0.2126], ["H", "2i", 0.1534, 0.4408, 0.8773], ["H", "2i", 0.2126, 0.4859, 0.7077], ["H", "2i", 0.2194, 0.494, 0.1714], ["H", "2i", 0.2522, 0.7676, 0.2429], ["H", "2i", 0.3233, 0.7766, 0.9218], ["H", "2i", 0.4018, -0.0015, 0.5918], ["H", "2i", 0.4435, 0.637, 0.3924], ["H", "2i", 0.4471, 0.2781, 0.1102], ["B", "2i", 0.3431, 0.6418, 0.2521], ["P", "2i", 0.449, 0.312, 0.8464]], "relaxed_in": "r²SCAN+rVV10", "before_relaxation": {"source": "a measured one from the Crystallography Open Database", "space_group": "P-1", "cell": {"a": 6.761, "b": 7.616, "c": 9.075, "alpha": 99.12, "beta": 109.96, "gamma": 100.07}, "sites": [["C", "2i", 0.0401, 0.2462, 0.3761], ["C", "2i", 0.059, 0.1247, 0.2545], ["C", "2i", 0.0906, 0.0443, 0.8161], ["C", "2i", 0.1271, 0.7999, 0.5707], ["C", "2i", 0.2593, 0.0923, 0.7632], ["C", "2i", 0.2765, 0.9694, 0.6402], ["C", "2i", 0.2901, 0.4824, 0.8382], ["C", "2i", 0.4279, 0.676, 0.936], ["H", "2i", 0.078, 0.1273, 0.9005], ["H", "2i", 0.1396, 0.7159, 0.487], ["H", "2i", 0.1421, 0.3619, 0.4236], ["H", "2i", 0.1745, 0.1567, 0.2191], ["H", "2i", 0.1751, 0.4446, 0.8793], ["H", "2i", 0.2185, 0.4855, 0.7239], ["H", "2i", 0.2383, 0.5178, 0.1865], ["H", "2i", 0.2594, 0.7333, 0.2383], ["H", "2i", 0.3352, 0.7641, 0.9192], ["H", "2i", 0.3906, 0.0013, 0.6033], ["H", "2i", 0.4134, 0.6362, 0.358], ["H", "2i", 0.4556, 0.2869, 0.1038], ["B", "2i", 0.3396, 0.6374, 0.2447], ["P", "2i", 0.4513, 0.3142, 0.8499]]}}, "values": {"formation_energy_eV_per_atom": -0.069, "energy_above_hull_meV_per_atom": 151, "cohesive_energy_eV_per_atom": 4.59, "band_gap_eV": 4.23, "gap_is_direct": false, "least_direct_gap_eV": 4.27, "density_g_per_cm3": 1.22, "volume_Å3_per_atom": 9.27, "magnetic_order": "none", "covalent_groups_of_non_metals_per_formula_unit": {"C16H24B2P2": 1}, "dimensions_of_bonding": 0, "is_polar": false, "nearest_neighbours_Å": {"C–H": 1.08, "H–B": 1.21, "C–C": 1.39, "C–P": 1.8}, "neighbours": {"C1, C2, C3, C4 and C6": "1 H at 1.08 Å and 2 C at 1.39 to 1.40 Å (C–C–C 120°)", "C5": "2 C at 1.40 Å (120° apart) and 1 P at 1.80 Å", "C7 and C8": "2 H at 1.09 Å (107 to 108° apart), 1 C at 1.53 Å and 1 P at 1.83 Å (C–C–P 112°)", "H1, H2, H3, H4, H5, H6, H9, H10 and H12": "1 C at 1.08 to 1.09 Å", "H7, H8 and H11": "1 B at 1.21 Å", "B": "3 H at 1.21 Å and 1 P at 1.90 Å", "P": "3 C (1 at 1.80 and 2 at 1.83 Å) and 1 B at 1.90 Å"}, "lowest_mixture_of_other_formulas": [{"formula": "CH4", "space_group": "I-43m", "share_of_atoms": 0.682, "formation_energy_eV_per_atom": -0.258, "structure_is_from": "the Materials Project"}, {"formula": "C", "share_of_atoms": 0.227}, {"formula": "BP", "space_group": "F-43m", "share_of_atoms": 0.091, "formation_energy_eV_per_atom": -0.495, "structure_is_from": "the Materials Project"}], "energy_above_that_mixture_meV_per_atom": 151}, "measured": ["Measured at 99 K: a = 6.761 Å, b = 7.616 Å, c = 9.075 Å, α = 99.12°, β = 109.96° and γ = 100.07° (Morisaki et al., Organic letters, 2008; COD 1504608). The relaxed volume is 2.9% smaller. In the measured cell, the relaxed fractional coordinates put every atom but H within 0.07 Å of its measured place, and every H within 0.31 Å. A measured place of H is often rough, above all where it was found with X-rays, which hardly see H and put it too near the atom that it is bonded to.", "Measured: volume 9.55 Å³/atom (99 K, diffraction)."], "notes_on_the_results": {"notes": ["DFT reaches this structure both by itself and after a learned potential has taken the relaxation's first steps. No distortion of lower symmetry was looked for, except any that an order of spins or orbitals brings, so the crystal may be unstable against one.", "The strongest bonds, judged by their lengths, form separate C₁₆H₂₄B₂P₂ groups, and the shortest contact between those is H–H at 2.29 Å. Between atoms other than H it is C–C at 3.51 Å.", "The formation energy is relative to graphite, H₂ molecules, α-rhombohedral B and black P (measured enthalpies usually start from red P or else from white P, which lies higher).", "No moments survive from a start with parallel spins.", "The band gap is indirect, from the zone-boundary point k = (0, 0.5, −0.5) to the zone-boundary point k = (0.5, −0.5, 0). The least direct gap lies at the zone-boundary point k = (0.5, −0.5, 0). Here k is in the reciprocal axes of the conventional cell."]}, "run_times": {"relaxation_and_ground_state": ["The learned potential PET-MAD, first guess at the structure, which DFT may not use (44 atoms): 45 s on 4 vCPUs (AMD EPYC).", "r²SCAN+rVV10 single point, 2 runs (44 atoms, spin-polarised): 7 s (24 k-points) and 12 s (36 k-points) on 16 vCPUs (AMD EPYC).", "r²SCAN+rVV10 relaxation, 4 runs (44 atoms): from 11 s (18 k-points, 5 steps) to 20 s (24 k-points, 11 steps) on 16 vCPUs (AMD EPYC), summing to 59 s.", "r²SCAN+rVV10 single point with band energies, 3 runs (44 atoms, 36 k-points): from 8 s (bands at 105 k-points) to 12 s (bands at 45 k-points) on 16 vCPUs (AMD EPYC), summing to 30 s.", "Together these used 32 vCPU-minutes."]}}